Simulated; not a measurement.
{"formula": "K2PtCl6", "space_group": "Fm-3m", "property": "phonon spectrum", "method": {"name": "harmonic phonons by finite displacements in r²SCAN+rVV10", "program": "Our DFT code for the forces and phonopy 4.13 for the interpolation, with our own scripts for the force constants and sums", "known_error": "In our tests of r²SCAN, 11 of 136 crystals with a measured structure had an imaginary mode, and in 7 crystals whose lowest mode was at 20i to 73i cm⁻¹, VASP's lay within 9 cm⁻¹ of it."}, "notes": ["The force constants are from frozen waves at 6 distinct wavevectors, on a superlattice that is at least 19 Å across.", "The LO–TO splitting is from Born charges and ε∞ found by perturbation theory in our DFT code with r²SCAN.", "The zone's boundary is listed only where a wave doubles the cell.", "The dispersion's lines are in the reciprocal axes of the conventional cell, and run from Γ up to the wave that doubles the primitive cell. A point with * is interpolated, which is least sure for the lowest branches, and can make a real mode imaginary. At ζ = 0 the longitudinal modes have their shift for that direction.", "A negative frequency is an imaginary one.", "The values leave out spin–orbit coupling.", "The remaining notes are on the crystal's structure and ground state.", "In our tests on compounds of Rh, Ir, Pd, Pt or Au with oxygen or a halogen, the gap in r²SCAN+rVV10 was typically 30 to 50% narrower than HSE06's, which may itself be too wide.", "With spin–orbit coupling a gap in r²SCAN+rVV10 is usually too narrow, so it needn't be nearer the real one than the gap without."], "caution": "Some of these results are doubtful; see the notes after them.", "structure": {"cell": {"a": 9.661}, "sites": [["K", "8c", 0.25, 0.25, 0.25], ["Pt", "4a", 0, 0, 0], ["Cl", "24e", 0.2407, 0, 0]], "relaxed_in": "r²SCAN+rVV10", "starting_structure": "a measured one from the Crystallography Open Database"}, "values": {"has_imaginary_modes": true, "most_imaginary_frequency_cm-1": -15, "most_imaginary_at": "Γ", "highest_frequency_cm-1": 353, "optical_frequencies_at_gamma_cm-1": [-15, -15, -15, 80, 80, 80, 81, 81, 81, 144, 144, 144, 169, 169, 169, 184, 184, 184, 320, 320, 337, 337, 337, 353], "frequencies_at_zone_boundary_cm-1": {"X": [-10, 50, 50, 63, 63, 70, 75, 88, 88, 90, 90, 116, 144, 147, 147, 151, 151, 171, 180, 180, 180, 320, 330, 331, 334, 334, 345], "L": [33, 33, 50, 50, 51, 71, 83, 83, 84, 84, 88, 101, 134, 149, 149, 160, 160, 163, 178, 178, 189, 324, 324, 325, 325, 346, 353]}, "dispersion_cm-1": {"(ζ, 0, 0)": {"ζ = 0": [-15, -15, -15, 0, 0, 0, 80, 80, 81, 81, 81, 108, 144, 144, 144, 169, 169, 169, 184, 184, 185, 320, 320, 337, 337, 349, 353], "ζ = 1/2": [-13, 32, 32, 48, 49, 49, 78, 80, 80, 86, 86, 112, 144, 144, 144, 162, 162, 170, 182, 182, 183, 320, 324, 335, 335, 340, 350], "ζ = 1": [-10, 50, 50, 63, 63, 70, 75, 88, 88, 90, 90, 116, 144, 147, 147, 151, 151, 171, 180, 180, 180, 320, 330, 331, 334, 334, 345]}, "(ζ, ζ, 0)": {"ζ = 0": [-15, -15, -15, 0, 0, 0, 80, 80, 81, 81, 81, 108, 144, 144, 144, 169, 169, 169, 184, 184, 185, 320, 320, 337, 337, 349, 353], "ζ = 1/2": [34, 45, 49, 49, 52, 61, 79, 80, 85, 87, 89, 104, 140, 143, 150, 161, 161, 163, 177, 182, 186, 323, 324, 326, 334, 344, 349], "ζ = 1": [-10, 50, 50, 63, 63, 70, 75, 88, 88, 90, 90, 116, 144, 147, 147, 151, 151, 171, 180, 180, 180, 320, 330, 331, 334, 334, 345]}, "(ζ, ζ, ζ)": {"ζ = 0": [-15, -15, -15, 0, 0, 0, 80, 80, 81, 81, 81, 108, 144, 144, 144, 169, 169, 169, 184, 184, 185, 320, 320, 337, 337, 349, 353], "ζ = 1/4*": [24, 24, 33, 34, 34, 46, 81, 81, 83, 83, 85, 106, 139, 146, 146, 166, 166, 166, 181, 181, 187, 321, 321, 332, 332, 347, 353], "ζ = 1/2": [33, 33, 50, 50, 51, 71, 83, 83, 84, 84, 88, 101, 134, 149, 149, 160, 160, 163, 178, 178, 189, 324, 324, 325, 325, 346, 353]}}, "density_of_states": {"bin_width_cm-1": 20, "percent_of_modes": [1, 6, 11, 8, 15, 4, 2, 13, 11, 7, 0, 0, 0, 0, 0, 0, 15, 7], "percent_imaginary": 0.2}, "mean_frequency_cm-1": null, "zero_point_energy_meV_per_atom": null, "vibrational_entropy_J_per_K_mol_atoms": null, "isochoric_heat_capacity_J_per_K_mol_atoms": null}, "measured": ["The measured highest zone-centre phonon that isn't an LO mode is 346 cm⁻¹, by vibrational spectroscopy (Parker et al., Inorganic Chemistry, 2022).", "A measured frequency includes anharmonicity, which a harmonic one leaves out, and a mode that the measurement doesn't see can lie higher.", "Measured: highest zone-centre phonon 346 cm⁻¹ (cubic, powder, Raman and INS)."], "ground_state": {"method": "r²SCAN+rVV10", "program": "our DFT code", "energy_above_hull_meV_per_atom": 0, "magnetic_order": "none"}, "notes_on_the_results": {"notes": ["There are imaginary modes at 3 of the 6 wavevectors that were calculated. The lowest calculated mode is 15i cm⁻¹ at Γ. It has 100% of its kinetic energy on Cl. Cl moves furthest. So the crystal would probably distort at 0 K, unless zero-point motion prevents it. Heat can make such a structure stable, which harmonic phonons can't show.", "The optical frequencies at Γ are without the shift of the longitudinal modes, which takes none above the highest.", "The sums over the modes don't count as values, since they need every mode to be real. With every imaginary mode, which is 0.2% of all, taken as a real one of the same size, the sums over the zone give a mean frequency of 158 cm⁻¹, a zero-point energy of 29.4 meV per atom, and at 298 K an entropy of 38.7 and a heat capacity of 23.4 J/(K·mol of atoms). The lowest gap in the spectrum runs from 116 to 134 cm⁻¹.", "The remaining notes are on the crystal's structure and ground state.", "An estimate puts this formula's other structure higher. It rests on a stored DFT result in our DFT code's r²SCAN, shifted by a fit to the scale of our DFT code's r²SCAN+rVV10. Only the shift depends on a structure that a learned potential relaxed."]}, "run_times": {"this_property": ["Our DFT code, r²SCAN+rVV10 single point (9 atoms, 128 k-points): 9 s on 4 vCPUs (AMD EPYC).", "Our DFT code, r²SCAN+rVV10 single point, 22 runs: from 9 s (9 atoms, 128 k-points) to 41 s (36 atoms, 32 k-points) on 16 vCPUs (AMD EPYC), summing to 8.8 min.", "Our DFT code, r²SCAN DFPT permittivity and Born charges with their ground state (9 atoms, 4×4×4 k-mesh, further k-points of its own for the field's response): 17 s on 4 vCPUs (AMD EPYC).", "phonopy, phonon spectrum and thermal properties from given force constants (9 atoms): 3 s on 4 vCPUs (AMD EPYC).", "phonopy, phonon density of states from given force constants (9 atoms): 3 s on 4 vCPUs (AMD EPYC).", "phonopy, phonon dispersion from given force constants (9 atoms): 2 s on 4 vCPUs (AMD EPYC).", "Together these used 2.4 vCPU-hours."]}}